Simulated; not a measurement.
{"formula": "C16H17NSi", "space_group": "P2_1/m", "property": "orbital make-up of the electronic states", "method": {"name": "r²SCAN+rVV10, with Löwdin's projections of the states", "program": "our DFT code", "known_error": "In our tests on 61 crystals, our DFT code and VASP agreed within 0.05 eV on a centre and 1 point on a share nine times in ten, but another choice of orbitals often changes a share by 10 to 60% of itself, and typically moves a centre by 0.1 eV, or by 0.3 for an early metal's d and 0.7 for a metal's p."}, "notes": ["Our DFT code projects the states on free atoms' orbitals, made orthogonal by Löwdin's method, and our own script averages over energy, so counts and shares are approximate.", "A shell's centre is the mean energy of the middle 80% of its filled states, over all its element's atoms, and its marks are the means around their 10% and 90% points. Its count includes its share of the bonds, so a formally empty shell has one too.", "Energies are from the valence-band top, and states are counted down to −12 eV. A shell may have gaps between its marks, so its centre is a mean and needn't be a level. Weight in a distant band can pull a mark far out, and the centre too.", "The shares of the highest filled and the lowest empty state are means over any states that are degenerate with them. Those within 0.3 eV can differ, since a flatter band nearby can outweigh that state.", "The rest of the states lies in shells that aren't named, such as most elements' outer s, or in no orbital, as between the atoms.", "The remaining notes are on the crystal's structure and ground state.", "In a crystal of molecules, the gap in r²SCAN+rVV10 was typically 35 to 45% narrower than by G₀W₀ in our tests."], "caution": "Some of these results are doubtful; see the notes after them.", "values": {"filled_shells": {"N 2p": {"electrons_per_atom": 3.5, "centre_eV": -3.57, "lower_mark_eV": -9.3, "upper_mark_eV": -0.6}, "H 1s": {"electrons_per_atom": 0.7, "centre_eV": -5.53, "lower_mark_eV": -11.3, "upper_mark_eV": -2.8}, "Si 3p": {"electrons_per_atom": 1.8, "centre_eV": -3.54, "lower_mark_eV": -11.4, "upper_mark_eV": -1.5}, "C 2p": {"electrons_per_atom": 3.0, "centre_eV": -4.35, "lower_mark_eV": -8.9, "upper_mark_eV": -1.0}}, "shares_within_0.3_eV_of_the_valence_band_top_percent": {"C 2p": 97, "N 2p": 1, "the rest": 1}, "shares_within_0.3_eV_of_the_conduction_band_bottom_percent": {"C 2p": 81, "N 2p": 13, "H 1s": 1, "the rest": 5}, "shares_of_the_highest_filled_state_percent": {"C 2p": 99, "the rest": 1}, "shares_of_the_lowest_empty_state_percent": {"C 2p": 81, "N 2p": 10, "Si 3p": 2, "H 1s": 1, "the rest": 7}}, "structure": {"cell": {"a": 9.048, "b": 6.9, "c": 10.465, "beta": 96.29}, "sites": [["N", "2e", 0.2523, 0.25, 0.4189], ["H", "2e", 0.0448, 0.25, 0.9719], ["H", "2e", 0.0725, 0.25, 0.738], ["H", "2e", 0.3486, 0.25, 0.7381], ["H", "2e", 0.4548, 0.25, 0.5289], ["H", "2e", 0.4442, 0.25, 0.9885], ["H", "2e", 0.653, 0.25, 0.1662], ["H", "2e", 0.6717, 0.25, 0.3987], ["H", "2e", 0.7733, 0.25, 0.9643], ["H", "2e", 0.8215, 0.25, 0.6101], ["H", "4f", 0.2783, 0.1214, 0.9443], ["H", "4f", 0.311, 0.582, 0.2643], ["H", "4f", 0.4731, 0.0468, 0.317], ["H", "4f", 0.4493, 0.5499, 0.1595], ["Si", "2e", 0.2973, 0.25, 0.1718], ["C", "2e", -0.004, 0.25, 0.0619], ["C", "2e", 0.0177, 0.25, 0.2924], ["C", "2e", 0.0326, 0.25, 0.531], ["C", "2e", 0.0881, 0.25, 0.1774], ["C", "2e", 0.1036, 0.25, 0.4167], ["C", "2e", 0.1233, 0.25, 0.6487], ["C", "2e", 0.2755, 0.25, 0.6492], ["C", "2e", 0.3348, 0.25, 0.5311], ["C", "2e", 0.3241, 0.25, -0.0048], ["C", "2e", 0.7733, 0.25, 0.1687], ["C", "2e", 0.7922, 0.25, 0.4055], ["C", "2e", 0.8404, 0.25, 0.0569], ["C", "2e", 0.8603, 0.25, 0.2886], ["C", "2e", 0.8744, 0.25, 0.522], ["C", "4f", 0.3921, 0.0203, 0.2337]], "relaxed_in": "r²SCAN+rVV10", "starting_structure": "a measured one from the Crystallography Open Database"}, "ground_state": {"method": "r²SCAN+rVV10", "program": "our DFT code", "energy_above_hull_meV_per_atom": 168, "magnetic_order": "none"}, "notes_on_the_results": {"notes": ["What a shell has below the lowest energy that is counted, as in the 2s bands of N, O and F, is left out, so its count can be short. That limit may run through a band here, so the marks and centres of H 1s and Si 3p may depend on it."]}, "run_times": {"this_property": ["Our DFT code, r²SCAN+rVV10 single point with density of states (70 atoms, 36 k-points, 336-point k-mesh for the density of states): 3.1 min on 16 vCPUs (Intel Xeon)."]}}